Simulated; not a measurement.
{"formula": "CuAu8In2", "space_group": "Immm", "property": "Mössbauer parameters", "of": {"nucleus": "197Au"}, "method": {"name": "r²SCAN", "program": "dft", "known_error": "Those of linear gold(I) were 11 to 38% too small, and those of square-planar gold(III) up to 1.9 mm/s off, most of all where the measured one is near zero."}, "notes": ["Spin–orbit coupling is left out, which can move the gradients at and beside Au and In. In our tests it moved some heavy elements' by next to nothing, and Bi's in Bi₂Se₃ by over half."], "caution": "The crystal's structure or ground state is in some doubt; see the notes after the results.", "values": {"sites": {"Au1": {"isomer_shift_mm_per_s": null, "quadrupole_splitting_mm_per_s": 0.88, "Vzz_1e21_V_per_m2": 8.2, "asymmetry": 0.23, "Vzz_axis": "along b"}, "Au2": {"isomer_shift_mm_per_s": null, "quadrupole_splitting_mm_per_s": 0.86, "Vzz_1e21_V_per_m2": 7.54, "asymmetry": 0.71, "Vzz_axis": "along a"}, "Au3": {"isomer_shift_mm_per_s": null, "quadrupole_splitting_mm_per_s": 1.13, "Vzz_1e21_V_per_m2": 10.4, "asymmetry": 0.42, "Vzz_axis": "at 78° to its shortest bond (to Cu)"}}}, "structure": {"cell": {"a": 4.076, "b": 8.141, "c": 12.256}, "sites": [["Cu", "2a", 0, 0, 0], ["Au", "4h", 0, 0.272, 0.5], ["Au", "4j", 0.5, 0, 0.1776], ["Au", "8l", 0, 0.2486, 0.1586], ["In", "4i", 0, 0, 0.3566]], "relaxed_in": "r²SCAN", "starting_structure": "a calculated one from the Alexandria database"}, "ground_state": {"method": "r²SCAN", "program": "dft", "energy_above_hull_meV_per_atom": 14, "magnetic_order": "none"}, "notes_on_the_results": {"notes": ["The parameters are for atoms at rest. Velocities are for the γ ray of 77.3 keV. The splitting has the sign of eQVzz, for the ground level's tabulated quadrupole moment Q of +547 mb (Stone, IAEA, INDC(NDS)-0833, 2021). A site's number counts its element's sites in the structure's order.", "At Au1 the isomer shift comes out as +1.10 mm/s.", "At Au2 the isomer shift comes out as +0.36 mm/s.", "At Au3 the isomer shift comes out as +0.78 mm/s.", "By Löwdin's projections in the DFT code, Au1's d orbitals hold 9.71 electrons, and dxy + dx²−y² − (dxz + dyz)/2 − dz² is +0.01, with z along the axis of Vzz; Au2's d orbitals hold 9.74 electrons, and dxy + dx²−y² − (dxz + dyz)/2 − dz² is 0.00, with z along the axis of Vzz; Au3's d orbitals hold 9.73 electrons, and dxy + dx²−y² − (dxz + dyz)/2 − dz² is 0.00, with z along the axis of Vzz. These counts move charge from anions to cations, so they compare only between sites with like neighbours, and to about 0.03 electron. A positive imbalance makes Vzz more positive, but uneven p orbitals, which aren't counted, often outweigh it.", "The isomer shift is against a source in Pt, from the density at the nucleus by a straight line that is fitted to the measured shifts of 12 sites. It misses those by nearly a fifth of their range, so the shift isn't given as a value.", "The remaining notes are on the crystal's structure and ground state.", "The crystal's relaxation moved far from the starting structure."]}, "run_times": {"this_property": ["r²SCAN single point with electric field gradients (11 atoms, 1,080 k-points): 67 s on 4 vCPUs (Intel Xeon).", "r²SCAN single point with electric field gradients on a coarser k-mesh as a check (11 atoms, 432 k-points): 51 s on 4 vCPUs (Intel Xeon).", "r²SCAN single point (11 atoms, 432 k-points): 81 s on 4 vCPUs (Intel Xeon).", "Together these used 13 vCPU-minutes."]}}